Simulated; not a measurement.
{"material": "amorphous Al₀.₉Y₀.₁O₁.₅ on monolayer MoS₂", "family": "amorphous insulators on monolayer channels", "design": {"channel": "MoS2", "host": "Al", "guest": "Y", "share": 0.1, "nitrogen": 0}, "what": "band alignment of amorphous Al₀.₉Y₀.₁O₁.₅ and monolayer MoS₂, as the mean of 13 stacks", "method": "A stack is periodic, with one perfect trigonal prismatic sheet of 12 formula units between the two faces of a film of the insulator. The film was melted and quenched alone by the learned potential PET-MAD, with every mass set to 25 u, and four hydrogens on each face, which extra anions balance (two H₂O in an oxide). Restraints kept it within 21 Å, the anions apart, and each hydrogen on an anion near its face. That potential, with D3's dispersion, laid the sheet on the film and set the stack's height. Then r²SCAN+rVV10 relaxed its atoms for up to about eight steps at Γ, and r²SCAN at one other k-point lined up the sheet and the film's middle by the potentials at their atoms. The insulator's edges are medians over 6 cells of the glass alone, which PET-MAD quenched and r²SCAN relaxed. They are from PBE0 with 1/ε∞ of exact exchange, in one snapshot of PET-MAD's zero-point and 300 K vibrations. The sheet is cut from the 2H crystal, as r²SCAN+rVV10 relaxes that. Its edges are the free sheet's in HSE06, each moved as spin–orbit coupling moves r²SCAN's. The code is our DFT code, but for the crystal, the spin–orbit shifts and the glass's ε∞, which are VASP's. VASP is version 6.6.1, in our patched build r9 for the channel, and our patched build r10 for the permittivity. Stacks and cells of the glass are tested by their structures, with limits of our own, and those that fail are left out of the means. A stack fails if its film flew apart in the melt, if its film is polarised, if it holds a molecule of N₂, or if it partly crystallised. A cell of the glass fails for either of the last two reasons, and also counts as partly crystallised if neighbouring cations' bond-order vectors q₆ overlap by over 0.5 on average. One with a bond between two anions is also run in r²SCAN on 2×2×2 k-points, and fails unless it has a gap of at least 0.5 eV there. Any that fail several tests are counted under only one. The method's own check against measurements was made without these tests. A film counts as polarised if its ions' formal charges, such as −2 for O, add up to a dipole of over 15 e Å, or if its potential varies by over 1 eV with depth. That potential is r²SCAN's at the atoms, less the bulk glass's, averaged over each of six layers 3 Å deep, and without the part that the two surfaces share in the median of this design's films. PET-MAD gives forces in two ways, as the gradient of its energy and by a quicker direct prediction, which needn't agree with it. The glass alone was quenched with the gradient. The stacks, and the glasses in the method's own check against measurements, were quenched with the direct forces. The optical permittivity is from r²SCAN in VASP.", "check_against_measurements": {"summary": "This method failed its check, against 20 barriers for holes by photoemission on MoS₂ and WS₂ of one or more layers. A change of insulator was 1.31 eV off (root mean square), where 0.5 was allowed and predicting no change gives 1.28. The values were 1.0 eV off, and the worst, one each of TiO₂ and ZnO, 2.5 eV. Three changes of channel on silica were 0.95 eV off, against 0.57. Six conduction edges by internal photoemission were from 0.4 eV too low to 1.4 eV too high. These figures are from before hydrogen was tethered to the anions in the melt. The channel's gap, which the barrier for electrons subtracts, is unchecked, as are the density, the permittivity and the bonds.", "properties": {}}, "caveats": ["A stack has a gap if r²SCAN gives it over 0.3 eV at its one k-point. The others are averaged in, and the mean is unsound if they are the majority.", "By our own rule, a cell is partly crystallised if its cations' strongest Bragg peak is over half a perfect crystal's. Glassy ones have 0.15 to 0.4 of it, and some lie between.", "The hybrid's gaps of these glasses can miss those of real films by about 2 eV either way. Silica's is 9.9 eV against a measured 8.9 (Afanas'ev and Stesmans, 2000).", "The quick quench leaves defects in some films, such as molecules of water, or silicon with under four anions."], "caution": "Some of these results are doubtful; see the notes after them.", "against_photoemission": "This very pair wasn't compared. In the check's Al₂O₃ on monolayer MoS₂, the insulator's conduction edge over the channel's valence edge is 0.31 eV above one group's measured value, and the barrier for holes is 0.61 eV below one group's measured value. In the check's Al₂O₃ on multilayer MoS₂, the barrier for holes is within 0.1 eV of the median of 2 series of measurements (whose values span 0.0 eV). This design may miss by another amount.", "percent_of_stacks_with_a_gap": 100.0, "channel_gap_ev": 2.088, "values": {"electron_barrier_ev": 2.172, "hole_barrier_ev": 2.743, "insulator_gap_ev": 7.003, "density_g_cm3": 3.251, "optical_permittivity": 2.806}, "standard_errors_of_sampling": {"electron_barrier_ev": 0.125, "hole_barrier_ev": 0.138, "insulator_gap_ev": 0.109, "density_g_cm3": 0.065, "optical_permittivity": 0.039}, "standard_deviation_between_stacks_ev": 0.412, "with_the_glass_edges_from": {"r2scan": {"electron_barrier_ev": 1.389, "hole_barrier_ev": 0.954}, "hse06": {"electron_barrier_ev": 1.611, "hole_barrier_ev": 1.795}, "dielectric_dependent_pbe0_at_rest": {"electron_barrier_ev": 2.314, "hole_barrier_ev": 2.9}}, "tests_of_the_structures": {"stacks": {"calculated": 16, "passed": 13, "polarised": 3}, "cells_of_the_glass": {"calculated": 6, "passed": 6}}, "estimate_for_four_sheets": {"how": "No such stack was calculated. Four free sheets' edges are placed by the potentials at their outermost sheet's atoms, in the monolayer's line-up. They are from a 6×6 k-mesh, which can widen the gap by about 0.1 eV.", "electron_barrier_ev": 2.18, "hole_barrier_ev": 3.283, "channel_gap_ev": 1.541}, "definitions": "The barrier for holes is the channel's valence edge less the insulator's, and that for electrons is the insulator's conduction edge less the channel's. By our own rule, the glass's valence edge passes over one filled level for every 20 anions, which in oxides usually puts it 0.2 to 0.7 eV under the highest, and with nitrogen can put it further. Its conduction edge passes over up to as many empty levels that are spread over fewer than ten atoms.", "notes_on_the_results": {"caveats": ["The barriers rest on the dipoles of the film's faces, which the potential and the assumed amount of hydrogen set, and the standard errors leave that out. The potential feels no long-range field, and nothing keeps a film unpolarised. So a stack's barriers are for the film's middle, between faces whose own can differ by up to 1 eV in the stacks that count. An insulator that is grown on a sheet may meet it quite differently, and its screening of the sheet's gap isn't included."]}, "run_times": ["r²SCAN and HSE06 on the channel in our DFT code, 2 runs (3 to 12 atoms): 8 to 30 s each on 16 vCPUs (AMD EPYC, Intel Xeon).", "melt and quench of the film with PET-MAD, 16 runs (142 atoms): 984 to 2,576 s each on 4 vCPUs (AMD EPYC, Intel Xeon).", "relaxation of the sheet on the film with PET-MAD and D3, 16 runs (178 atoms): 460 to 798 s each on 4 vCPUs (AMD EPYC, Intel Xeon).", "r²SCAN+rVV10 relaxation of the stack in our DFT code, 16 runs (178 atoms): 43 to 178 s each on 16 vCPUs (AMD EPYC, Intel Xeon).", "melt, quench and vibrations of the glass with PET-MAD, on its energy's gradient, 6 runs (120 atoms): 4,502 to 6,477 s each on 4 vCPUs (AMD EPYC).", "r²SCAN relaxation of the glass in our DFT code, 6 runs (120 atoms): 83 to 500 s each on 16 vCPUs (AMD EPYC, Intel Xeon).", "levels of the glass in our DFT code, once with HSE06 and twice with dielectric-dependent PBE0, 6 runs (120 atoms): 126 to 377 s each on 16 vCPUs (AMD EPYC, Intel Xeon)."]}